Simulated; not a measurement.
{"formula": "La2UZrN4", "space_group": "P2/m", "property": "band gap", "method": {"name": "HSE06, without phonons or spin–orbit coupling", "program": "dft", "known_error": "In our tests HSE06 left no gap in two magnets that are measured to have one of about 1 eV or more."}, "notes": ["The calculation keeps the crystal's symmetry, so it could miss a gap that needs orbitals or charges to order, or atoms to pair.", "The remaining notes are on the crystal's structure and ground state.", "A partly filled 5f shell has several states in r²SCAN, and a calculation can end in one that is up to 0.1 eV per atom above the lowest, with another gap and another ranking of the magnetic orders. In our tests, r²SCAN's volumes for metals with moments on uranium ran from 4% too small to 7% too large. In our tests against measurement, r²SCAN bound U₂N₃ too strongly, by 0.12 to 0.15 eV per atom, though it had UN's formation energy right.", "DFT can miss strong correlation in the 5f bands of uranium, so the real states at the Fermi level may be quite different.", "r²SCAN can give a metal moments that are too large, or that the real one lacks, and can choose the wrong order."], "caution": "The crystal's structure or ground state is in some doubt; see the notes after the results.", "structure": {"cell": {"a": 5.951, "b": 3.478, "c": 6.252, "beta": 108.34}, "sites": [["La", "1a", 0, 0, 0], ["La", "1e", 0.5, 0.5, 0], ["U", "1f", 0, 0.5, 0.5], ["Zr", "1g", 0.5, 0, 0.5], ["N", "2m", 0.2346, 0, 0.6972], ["N", "2n", 0.2643, 0.5, 0.3017]], "relaxed_in": "r²SCAN", "starting_structure": "a calculated one from the Alexandria database"}, "values": {"band_gap_eV": 0.0, "sizes_of_the_largest_moments_within_atomic_spheres_μB": {"U": 0.94}}, "ground_state": {"method": "r²SCAN", "program": "dft", "energy_above_hull_meV_per_atom": 0, "band_gap_eV": 0.0, "band_gap_with_spin_orbit_eV": 0.0, "magnetic_order": "antiferromagnetic"}, "notes_on_the_results": {"notes": ["The remaining notes are on the crystal's structure and ground state.", "The ground state's moments on uranium are the spins alone, without the orbital moments that spin–orbit coupling brings. The real moments on uranium, and their order, may be quite different, and in many such metals they vanish."]}, "run_times": {"this_property": ["HSE06 single point with band energies, 2 runs (16 atoms, 4×4×4 k-mesh, bands at 10 k-points, spin-polarised): 12 to 16 min each on 16 vCPUs (Intel Xeon).", "PBEsol+U single point, 3 runs (16 atoms, 16 k-points, spin-polarised): 14 to 76 s each on 4 vCPUs (Intel Xeon), summing to 1.8 min.", "PBEsol+U search for the lowest filling of the orbitals (16 atoms, 16 k-points, spin-polarised, light settings): 2.4 min on 4 vCPUs (Intel Xeon).", "Together these used 7.9 vCPU-hours."]}}